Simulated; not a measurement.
{"formula": "Fr2NpS3", "space_group": "C2/c", "property": "Mössbauer parameters", "of": {"nucleus": "237Np"}, "method": {"name": "r²SCAN+rVV10", "program": "dft", "known_error": "In our tests its isomer shifts missed 6 measured ones by 6 mm/s on average, of a range of 92."}, "notes": ["The parameters are for atoms at rest. They are calculated with harder PAW data than usual. Velocities are for the γ ray of 59.54 keV. The coupling is eQVzz, for the ground level's tabulated quadrupole moment Q of +3886 mb (Stone, IAEA, INDC(NDS)-0833, 2021).", "The isomer shift is against NpAl₂, from the density at the nucleus by a straight line that is fitted to the measured shifts of 6 sites. So few sites, of which only one is in a metal, make the known error itself unsure. The one of Np(VI) was missed by 16 mm/s when it was left out of the fit. We haven't compared this nucleus's calculated couplings with measured ones.", "Spin–orbit coupling is left out, which can move the gradients at and beside Np. In our tests it moved some heavy elements' by next to nothing, and Bi's in Bi₂Se₃ by over half.", "The gradients are those of the magnetic state, whose order, uneven filling of the orbitals or slight distortion can give a site a gradient or an asymmetry that the structure's symmetry forbids.", "The remaining notes are on the crystal's structure and ground state.", "Nearly all the compounds of Fr from which the hull is built are copies of like elements' compounds, so a missing competing phase is likelier than usual.", "A partly filled 5f shell has several states in r²SCAN, and a calculation can end in one that is up to 0.1 eV per atom above the lowest, with another gap and another ranking of the magnetic orders. An order of the 5f electrons can distort a crystal far more here than it really does: in our tests it strained a cubic one by 3.5%.", "The ground state's moments on neptunium are the spins alone, without the orbital moments that spin–orbit coupling brings. The real moments on neptunium, and their order, may be quite different, or they may vanish.", "r²SCAN puts the filled 5f levels of neptunium too high and the empty ones too low, so the real gap may be much wider than r²SCAN's.", "r²SCAN+rVV10 can choose the wrong magnetic order, or give one to a crystal that really has none."], "caution": "The crystal's structure or ground state is in some doubt; see the notes after the results.", "values": {"sites": {"Np": {"isomer_shift_mm_per_s": -11, "quadrupole_coupling_mm_per_s": null}}}, "structure": {"cell": {"a": 13.064, "b": 9.413, "c": 7.292, "beta": 92.27}, "sites": [["Fr", "8f", 0.157, 0.1573, 0.2237], ["Np", "4e", 0, 0.5852, 0.25], ["S", "4e", 0, 0.8517, 0.25], ["S", "8f", 0.1337, 0.4769, 0.4968]], "relaxed_in": "r²SCAN+rVV10", "starting_structure": "a guess, made by putting other elements into another crystal's structure, with its cell estimated from like compounds, by learned potentials and a fit to DFT's volumes"}, "ground_state": {"method": "r²SCAN+rVV10", "program": "dft", "energy_above_hull_meV_per_atom": 0, "magnetic_order": "ferromagnetic", "kind_of_order_is_decided_in_this_method": false}, "notes_on_the_results": {"notes": ["At Np the calculation gives a quadrupole coupling eQVzz of +40.04 mm/s, from Vzz = +20.5 along b (towards a neighbouring S) and η = 0.30, with Vzz in 10²¹ V/m².", "No quadrupole coupling is given as a value, since the f shell may be partly filled, and this calculation can't be relied on for which of its orbitals are filled.", "No hyperfine field is given, since at Np it usually comes mostly from the 5f electrons' orbital moment, which needs spin–orbit coupling.", "The remaining notes are on the crystal's structure and ground state.", "The crystal's relaxation began in space group Cmcm with 12 atoms in the primitive cell, and didn't keep that symmetry.", "The magnetic order is undecided, since an order that lay near or below parallel spins in rougher runs has no final run on this structure.", "The gap depends on the magnetic order: on the k-points of the final runs in r²SCAN+rVV10, an order with opposed spins at +9.5 meV per Np has a gap about 0.4 eV wider than the given order's."]}, "run_times": {"this_property": ["r²SCAN+rVV10 single point with electric field gradients (24 atoms, 60 k-points, spin-polarised, 800 eV cutoff): 11 min on 32 vCPUs (Intel Xeon)."]}}